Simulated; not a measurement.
{"material": "amorphous Ti₀.₆P₀.₄O₂.₂ on 4H-SiC", "family": "amorphous insulators on GaN and silicon carbide", "design": {"channel": "4H-SiC", "host": "Ti", "guest": "P", "share": 0.4, "nitrogen": 0}, "what": "one periodic stack of amorphous Ti₀.₆P₀.₄O₂.₂ and 4H-SiC(0001), with two interfaces", "formula": "Ti18C120H24O78P12Si120", "method": "Quenched from the melt with the learned potential PET-MAD, and partly relaxed in r²SCAN with the channel's inner planes held. The barriers use this stack's line-up, HSE06 edges for the channel, and dielectric-dependent PBE0 edges for the vibrating glass. The channel is two mirrored halves, whose backs are capped with hydrogen and face each other across a gap.", "check_against_measurements": {"summary": "Barriers for holes were compared with 18 photoemission values from three groups, mostly of simple oxides on GaN. A change of insulator within one group's values was 0.63 eV off, against 1.03 eV for predicting no change, but among the metal oxides alone it was hardly better than predicting no change. Barriers for electrons failed the same check (1.6 eV off, no better than no change), and oxynitrides, the interface's own dipole and the other properties are unchecked.", "properties": {"barrier for holes": {"bar": "missed, with an error in a change of 0.63 eV, where 0.5 was allowed and predicting no change gives 1.03", "least_change_taken_as_resolved": "0.65 eV"}}, "failed": {"barrier for electrons": "an error in a change of 1.63 eV, against a bar of 0.50 and 1.60 for predicting no change"}}, "known_limit": "Against 12 measured cases on GaN and SiC, ten of this method's conduction edges were within about 0.8 eV, as often high as low. MgO's was about 3 eV too low, and that of an oxide of Al and Ti 1.5 eV too high. So a change in the barrier for electrons between insulators was no better than predicting none.", "caveats": ["By our own rule, a cell is partly crystallised if its cations' strongest Bragg peak is over half a perfect crystal's. Glassy ones have 0.15 to 0.4 of it, and some lie between.", "The hybrid's gaps of these glasses can miss those of real films by about 2 eV either way. Silica's is 9.9 eV against a measured 8.9 (Afanas'ev and Stesmans, 2000), and MgO's barriers on GaN are 2.3 eV for holes and 0.1 for electrons, against a measured 1.2 and 2.8 (Supardan and colleagues, 2019)."], "quench_ps": 14.4, "partly_crystallised": false, "strongest_bragg_peak_of_the_cations": 0.239, "barriers_ev": {"electrons": 1.062, "holes": 1.721}, "r2scan_gap_at_one_k_point_ev": 2.884, "largest_force_left_ev_angstrom": 0.224, "structure_from_learned_potential": {"lattice_angstrom": [[9.228, 5.328, 0.0], [-9.228, 5.328, 0.0], [0.0, 0.0, 45.283]], "sites_fractional": [["Si", 0.0039, 0.5069, 0.6048], ["Si", 0.1651, 0.8356, 0.6031], ["Si", 0.0003, 0.0058, 0.6042], ["Si", 0.1632, 0.3329, 0.6042], ["Si", 0.3312, 0.6749, 0.6032], ["Si", 0.3268, 0.1645, 0.6057], ["Si", 0.4953, 0.5047, 0.6064], ["Si", 0.6678, 0.8381, 0.6052], ["Si", 0.5025, 0.009, 0.6052], ["Si", 0.6631, 0.3338, 0.6055], ["Si", 0.8321, 0.6709, 0.6053], ["Si", 0.8263, 0.1721, 0.607], ["C", 0.1648, 0.6702, 0.5891], ["C", 0.3325, 0.0017, 0.5913], ["C", 0.165, 0.1686, 0.5901], ["C", 0.3299, 0.5042, 0.592], ["C", 0.5016, 0.8389, 0.592], ["C", 0.4957, 0.3361, 0.5929], ["C", 0.6643, 0.6685, 0.5918], ["C", 0.8327, 0.0064, 0.5919], ["C", 0.6655, 0.1715, 0.5901], ["C", 0.8333, 0.5034, 0.5929], ["C", 0.9987, 0.8371, 0.5911], ["C", 0.9971, 0.3363, 0.5925], ["Si", 0.1661, 0.6669, 0.5484], ["Si", 0.3335, 0.0005, 0.5495], ["Si", 0.1663, 0.1667, 0.5491], ["Si", 0.3329, 0.5006, 0.5497], ["Si", 0.5008, 0.8347, 0.5497], ["Si", 0.4991, 0.3338, 0.5503], ["Si", 0.6661, 0.6667, 0.5498], ["Si", 0.8331, 0.0015, 0.5499], ["Si", 0.6667, 0.1674, 0.5493], ["Si", 0.8334, 0.5004, 0.5501], ["Si", 0.9997, 0.834, 0.5493], ["Si", 0.9989, 0.3335, 0.55], ["C", 0.1667, 0.5, 0.5358], ["C", 0.3333, 0.8333, 0.5358], ["C", 0.1667, 1.0, 0.5358], ["C", 0.3333, 0.3333, 0.5358], ["C", 0.5, 0.6667, 0.5358], ["C", 0.5, 0.1667, 0.5358], ["C", 0.6667, 0.5, 0.5358], ["C", 0.8333, 0.8333, 0.5358], ["C", 0.6667, 1.0, 0.5358], ["C", 0.8333, 0.3333, 0.5358], ["C", 0.0, 0.6667, 0.5358], ["C", 0.0, 0.1667, 0.5358], ["Si", 0.1667, 0.5, 0.494], ["Si", 0.3333, 0.8333, 0.494], ["Si", 0.1667, 1.0, 0.494], ["Si", 0.3333, 0.3333, 0.494], ["Si", 0.5, 0.6667, 0.494], ["Si", 0.5, 0.1667, 0.494], ["Si", 0.6667, 0.5, 0.494], ["Si", 0.8333, 0.8333, 0.494], ["Si", 0.6667, 1.0, 0.494], ["Si", 0.8333, 0.3333, 0.494], ["Si", 0.0, 0.6667, 0.494], ["Si", 0.0, 0.1667, 0.494], ["C", 0.1667, 0.6667, 0.48], ["C", 0.3333, 0.0, 0.48], ["C", 0.1667, 0.1667, 0.48], ["C", 0.3333, 0.5, 0.48], ["C", 0.5, 0.8333, 0.48], ["C", 0.5, 0.3333, 0.48], ["C", 0.6667, 0.6667, 0.48], ["C", 0.8333, 0.0, 0.48], ["C", 0.6667, 0.1667, 0.48], ["C", 0.8333, 0.5, 0.48], ["C", 0.0, 0.8333, 0.48], ["C", 0.0, 0.3333, 0.48], ["Si", 0.1667, 0.6667, 0.4384], ["Si", 0.3333, 0.0, 0.4384], ["Si", 0.1667, 0.1667, 0.4384], ["Si", 0.3333, 0.5, 0.4384], ["Si", 0.5, 0.8333, 0.4384], ["Si", 0.5, 0.3333, 0.4384], ["Si", 0.6667, 0.6667, 0.4384], ["Si", 0.8333, 0.0, 0.4384], ["Si", 0.6667, 0.1667, 0.4384], ["Si", 0.8333, 0.5, 0.4384], ["Si", 0.0, 0.8333, 0.4384], ["Si", 0.0, 0.3333, 0.4384], ["C", 1.0, 0.5, 0.4246], ["C", 0.1667, 0.8333, 0.4246], ["C", 0.0, 0.0, 0.4246], ["C", 0.1667, 0.3333, 0.4246], ["C", 0.3333, 0.6667, 0.4246], ["C", 0.3333, 0.1667, 0.4246], ["C", 0.5, 0.5, 0.4246], ["C", 0.6667, 0.8333, 0.4246], ["C", 0.5, 1.0, 0.4246], ["C", 0.6667, 0.3333, 0.4246], ["C", 0.8333, 0.6667, 0.4246], ["C", 0.8333, 0.1667, 0.4246], ["Si", 1.0, 0.5, 0.3828], ["Si", 0.1667, 0.8333, 0.3828], ["Si", 0.0, 0.0, 0.3828], ["Si", 0.1667, 0.3333, 0.3828], ["Si", 0.3333, 0.6667, 0.3828], ["Si", 0.3333, 0.1667, 0.3828], ["Si", 0.5, 0.5, 0.3828], ["Si", 0.6667, 0.8333, 0.3828], ["Si", 0.5, 1.0, 0.3828], ["Si", 0.6667, 0.3333, 0.3828], ["Si", 0.8333, 0.6667, 0.3828], ["Si", 0.8333, 0.1667, 0.3828], ["C", 0.1667, 0.6667, 0.3688], ["C", 0.3333, 0.0, 0.3688], ["C", 0.1667, 0.1667, 0.3688], ["C", 0.3333, 0.5, 0.3688], ["C", 0.5, 0.8333, 0.3688], ["C", 0.5, 0.3333, 0.3688], ["C", 0.6667, 0.6667, 0.3688], ["C", 0.8333, 0.0, 0.3688], ["C", 0.6667, 0.1667, 0.3688], ["C", 0.8333, 0.5, 0.3688], ["C", 0.0, 0.8333, 0.3688], ["C", 0.0, 0.3333, 0.3688], ["H", 0.1667, 0.6667, 0.3452], ["H", 0.3333, 0.0, 0.3452], ["H", 0.1667, 0.1667, 0.3452], ["H", 0.3333, 0.5, 0.3452], ["H", 0.5, 0.8333, 0.3452], ["H", 0.5, 0.3333, 0.3452], ["H", 0.6667, 0.6667, 0.3452], ["H", 0.8333, 0.0, 0.3452], ["H", 0.6667, 0.1667, 0.3452], ["H", 0.8333, 0.5, 0.3452], ["H", 0.0, 0.8333, 0.3452], ["H", 0.0, 0.3333, 0.3452], ["Si", 0.9971, 0.4985, 0.9997], ["Si", 0.1675, 0.8368, 0.999], ["Si", 0.005, 0.0021, 0.9979], ["Si", 0.1686, 0.3358, 0.999], ["Si", 0.3356, 0.6694, 0.0022], ["Si", 0.3351, 0.1678, 0.9999], ["Si", 0.5023, 0.4989, 0.9994], ["Si", 0.6662, 0.8336, 0.0019], ["Si", 0.5015, 0.9998, 0.0022], ["Si", 0.6679, 0.3353, 0.0024], ["Si", 0.8327, 0.6639, 0.9998], ["Si", 0.8326, 0.1708, 0.9992], ["C", 0.1663, 0.6679, 0.0125], ["C", 0.3346, 0.0005, 0.0138], ["C", 0.168, 0.1683, 0.0133], ["C", 0.3362, 0.5019, 0.0133], ["C", 0.5014, 0.8345, 0.016], ["C", 0.499, 0.3331, 0.0144], ["C", 0.6672, 0.6672, 0.0137], ["C", 0.8359, 0.0022, 0.0118], ["C", 0.666, 0.1664, 0.0147], ["C", 0.835, 0.5015, 0.0153], ["C", 0.9996, 0.8334, 0.0128], ["C", 0.0012, 0.3341, 0.0136], ["Si", 0.166, 0.6669, 0.0553], ["Si", 0.3334, 0.0002, 0.0557], ["Si", 0.1666, 0.1669, 0.0552], ["Si", 0.3339, 0.5, 0.0555], ["Si", 0.5003, 0.8335, 0.0569], ["Si", 0.4993, 0.3332, 0.0558], ["Si", 0.6667, 0.6665, 0.0556], ["Si", 0.8345, 0.0008, 0.055], ["Si", 0.6667, 0.1666, 0.0561], ["Si", 0.834, 0.5006, 0.0561], ["Si", 0.9999, 0.8334, 0.055], ["Si", 0.0001, 0.3333, 0.0553], ["C", 0.1667, 0.5, 0.0694], ["C", 0.3333, 0.8333, 0.0694], ["C", 0.1667, 1.0, 0.0694], ["C", 0.3333, 0.3333, 0.0694], ["C", 0.5, 0.6667, 0.0694], ["C", 0.5, 0.1667, 0.0694], ["C", 0.6667, 0.5, 0.0694], ["C", 0.8333, 0.8333, 0.0694], ["C", 0.6667, 1.0, 0.0694], ["C", 0.8333, 0.3333, 0.0694], ["C", 0.0, 0.6667, 0.0694], ["C", 0.0, 0.1667, 0.0694], ["Si", 0.1667, 0.5, 0.1112], ["Si", 0.3333, 0.8333, 0.1112], ["Si", 0.1667, 1.0, 0.1112], ["Si", 0.3333, 0.3333, 0.1112], ["Si", 0.5, 0.6667, 0.1112], ["Si", 0.5, 0.1667, 0.1112], ["Si", 0.6667, 0.5, 0.1112], ["Si", 0.8333, 0.8333, 0.1112], ["Si", 0.6667, 1.0, 0.1112], ["Si", 0.8333, 0.3333, 0.1112], ["Si", 0.0, 0.6667, 0.1112], ["Si", 0.0, 0.1667, 0.1112], ["C", 0.1667, 0.6667, 0.1251], ["C", 0.3333, 0.0, 0.1251], ["C", 0.1667, 0.1667, 0.1251], ["C", 0.3333, 0.5, 0.1251], ["C", 0.5, 0.8333, 0.1251], ["C", 0.5, 0.3333, 0.1251], ["C", 0.6667, 0.6667, 0.1251], ["C", 0.8333, 0.0, 0.1251], ["C", 0.6667, 0.1667, 0.1251], ["C", 0.8333, 0.5, 0.1251], ["C", 0.0, 0.8333, 0.1251], ["C", 0.0, 0.3333, 0.1251], ["Si", 0.1667, 0.6667, 0.1668], ["Si", 0.3333, 0.0, 0.1668], ["Si", 0.1667, 0.1667, 0.1668], ["Si", 0.3333, 0.5, 0.1668], ["Si", 0.5, 0.8333, 0.1668], ["Si", 0.5, 0.3333, 0.1668], ["Si", 0.6667, 0.6667, 0.1668], ["Si", 0.8333, 0.0, 0.1668], ["Si", 0.6667, 0.1667, 0.1668], ["Si", 0.8333, 0.5, 0.1668], ["Si", 0.0, 0.8333, 0.1668], ["Si", 0.0, 0.3333, 0.1668], ["C", 1.0, 0.5, 0.1806], ["C", 0.1667, 0.8333, 0.1806], ["C", 0.0, 0.0, 0.1806], ["C", 0.1667, 0.3333, 0.1806], ["C", 0.3333, 0.6667, 0.1806], ["C", 0.3333, 0.1667, 0.1806], ["C", 0.5, 0.5, 0.1806], ["C", 0.6667, 0.8333, 0.1806], ["C", 0.5, 1.0, 0.1806], ["C", 0.6667, 0.3333, 0.1806], ["C", 0.8333, 0.6667, 0.1806], ["C", 0.8333, 0.1667, 0.1806], ["Si", 1.0, 0.5, 0.2224], ["Si", 0.1667, 0.8333, 0.2224], ["Si", 0.0, 0.0, 0.2224], ["Si", 0.1667, 0.3333, 0.2224], ["Si", 0.3333, 0.6667, 0.2224], ["Si", 0.3333, 0.1667, 0.2224], ["Si", 0.5, 0.5, 0.2224], ["Si", 0.6667, 0.8333, 0.2224], ["Si", 0.5, 1.0, 0.2224], ["Si", 0.6667, 0.3333, 0.2224], ["Si", 0.8333, 0.6667, 0.2224], ["Si", 0.8333, 0.1667, 0.2224], ["C", 0.1667, 0.6667, 0.2363], ["C", 0.3333, 0.0, 0.2363], ["C", 0.1667, 0.1667, 0.2363], ["C", 0.3333, 0.5, 0.2363], ["C", 0.5, 0.8333, 0.2363], ["C", 0.5, 0.3333, 0.2363], ["C", 0.6667, 0.6667, 0.2363], ["C", 0.8333, 0.0, 0.2363], ["C", 0.6667, 0.1667, 0.2363], ["C", 0.8333, 0.5, 0.2363], ["C", 0.0, 0.8333, 0.2363], ["C", 0.0, 0.3333, 0.2363], ["H", 0.1667, 0.6667, 0.26], ["H", 0.3333, 0.0, 0.26], ["H", 0.1667, 0.1667, 0.26], ["H", 0.3333, 0.5, 0.26], ["H", 0.5, 0.8333, 0.26], ["H", 0.5, 0.3333, 0.26], ["H", 0.6667, 0.6667, 0.26], ["H", 0.8333, 0.0, 0.26], ["H", 0.6667, 0.1667, 0.26], ["H", 0.8333, 0.5, 0.26], ["H", 0.0, 0.8333, 0.26], ["H", 0.0, 0.3333, 0.26], ["O", 0.3157, 0.9247, 0.853], ["O", 0.0673, 0.162, 0.6953], ["O", 0.6361, 0.8312, 0.9648], ["O", 0.8877, 0.7677, 0.8166], ["O", 0.3146, 0.4332, 0.7763], ["O", 0.8539, 0.5672, 0.8487], ["O", 0.3619, 0.7004, 0.9655], ["Ti", 0.2201, 0.2721, 0.8656], ["P", 0.2327, 0.9849, 0.8695], ["O", 0.4885, 0.5209, 0.6424], ["Ti", 0.7526, 0.4659, 0.8832], ["O", 0.6519, 0.3287, 0.6975], ["Ti", 0.2057, 0.7326, 0.728], ["O", 0.0289, 0.0056, 0.9619], ["O", 0.9657, 0.8855, 0.7616], ["O", 0.5934, 0.3532, 0.8559], ["O", 0.5064, 0.3608, 0.7392], ["O", 0.9743, 0.3421, 0.7352], ["O", 0.7043, 0.7853, 0.7614], ["O", 0.8376, 0.6912, 0.6415], ["O", 0.7396, 0.364, 0.7494], ["P", 0.4187, 0.5027, 0.6747], ["O", 0.8576, 0.9765, 0.8012], ["Ti", 0.9347, 0.4587, 0.7633], ["O", 0.3294, 0.1539, 0.9636], ["O", 0.1499, 0.6442, 0.8397], ["O", 0.1799, 0.6973, 0.6861], ["O", 0.2064, 0.2303, 0.9083], ["Ti", 0.8391, 0.8447, 0.6593], ["O", 0.2561, 0.5894, 0.7445], ["Ti", 0.1676, 0.9686, 0.7649], ["O", 0.1749, 0.8834, 0.7303], ["O", 0.7337, 0.572, 0.7253], ["O", 0.8173, 0.1849, 0.964], ["O", 0.3976, 0.0874, 0.7645], ["O", 0.042, 0.5402, 0.6417], ["O", 0.1527, 0.0422, 0.8048], ["Ti", 0.6689, 0.4916, 0.9428], ["O", 0.6856, 0.8428, 0.6416], ["P", 0.6125, 0.0031, 0.7151], ["P", 0.5197, 0.3972, 0.8323], ["O", 0.2949, 0.1414, 0.6409], ["O", 0.9918, 0.3117, 0.9202], ["O", 0.7075, 0.3433, 0.9162], ["O", 0.0573, 0.1515, 0.8479], ["O", 0.9818, 0.4891, 0.9638], ["O", 0.6769, 0.3468, 0.967], ["O", 0.6016, 0.8572, 0.7152], ["O", 0.9448, 0.5086, 0.8937], ["O", 0.1703, 0.4171, 0.8773], ["O", 0.5164, 0.0332, 0.6407], ["Ti", 0.0065, 0.9768, 0.8274], ["O", 0.3335, 0.6604, 0.7979], ["O", 0.5096, 0.0249, 0.6957], ["O", 0.0867, 0.4555, 0.786], ["Ti", 0.1854, 0.0127, 0.9414], ["O", 0.6462, 0.5478, 0.8192], ["P", 0.2489, 0.5361, 0.7762], ["Ti", 0.1096, 0.5539, 0.8736], ["O", 0.5004, 0.8311, 0.9199], ["O", 0.4852, 0.9576, 0.7979], ["O", 0.2343, 0.9698, 0.9042], ["O", 0.4777, 0.7176, 0.87], ["O", 0.3673, 0.3419, 0.6826], ["O", 0.6169, 0.063, 0.7481], ["O", 0.3008, 0.534, 0.6781], ["Ti", 0.3693, 0.2921, 0.7685], ["O", 0.2079, 0.157, 0.7529], ["O", 0.1754, 0.8616, 0.963], ["O", 0.5194, 0.4917, 0.9636], ["O", 0.158, 0.3115, 0.6399], ["O", 0.8576, 0.534, 0.7946], ["Ti", 0.1951, 0.2051, 0.6653], ["O", 0.8047, 0.1802, 0.6427], ["O", 0.1926, 0.8305, 0.7912], ["O", 0.3026, 0.1482, 0.8636], ["P", 0.8479, 0.9218, 0.7699], ["O", 0.1587, 0.8111, 0.64], ["Ti", 0.6502, 0.1787, 0.6652], ["O", 0.8139, 0.6428, 0.9638], ["P", 0.8199, 0.6071, 0.8188], ["O", 0.0219, 0.6151, 0.7427], ["O", 0.3149, 0.7008, 0.6391], ["P", 0.6593, 0.4033, 0.7264], ["O", 0.6586, 0.3224, 0.6413], ["P", 0.3997, 0.6863, 0.8979], ["Ti", 0.9439, 0.1813, 0.7202], ["O", 0.9981, 0.0019, 0.6413], ["O", 0.3984, 0.4159, 0.8455], ["P", 0.466, 0.991, 0.7664], ["O", 0.0717, 0.908, 0.8608], ["O", 0.3729, 0.556, 0.9173], ["O", 0.8696, 0.0475, 0.7495], ["O", 0.7615, 0.1199, 0.7009], ["P", 0.1749, 0.6842, 0.6535], ["Ti", 0.1863, 0.3738, 0.9226], ["Ti", 0.2927, 0.8006, 0.8174], ["O", 0.3842, 0.8554, 0.7473], ["P", 0.5003, 0.8338, 0.9533], ["O", 0.2546, 0.6885, 0.8985], ["Ti", 0.6844, 0.7199, 0.7211], ["Ti", 0.8623, 0.3402, 0.9384], ["O", 0.1831, 0.3502, 0.9636], ["O", 0.8369, 0.8393, 0.6989], ["O", 0.552, 0.6011, 0.6936], ["O", 0.5038, 0.9726, 0.9649], ["O", 0.6982, 0.5704, 0.9053], ["O", 0.4623, 0.2979, 0.8054]]}, "structure_after_r2scan": {"lattice_angstrom": [[9.228, 5.328, 0.0], [-9.228, 5.328, 0.0], [0.0, 0.0, 45.283]], "sites_fractional": [["Si", 0.0013, 0.503, 0.6046], ["Si", 0.1649, 0.8315, 0.6039], ["Si", 0.9967, 0.9988, 0.6054], ["Si", 0.1649, 0.3312, 0.6058], ["Si", 0.3292, 0.668, 0.6033], ["Si", 0.3278, 0.1642, 0.606], ["Si", 0.4971, 0.5046, 0.605], ["Si", 0.6676, 0.8346, 0.6058], ["Si", 0.4998, 0.0043, 0.6055], ["Si", 0.6625, 0.3307, 0.6056], ["Si", 0.8321, 0.6672, 0.6044], ["Si", 0.8263, 0.1671, 0.6067], ["C", 0.1642, 0.6669, 0.5893], ["C", 0.331, 0.9996, 0.5918], ["C", 0.1632, 0.1652, 0.5914], ["C", 0.3294, 0.5004, 0.5913], ["C", 0.4996, 0.8346, 0.5925], ["C", 0.4962, 0.3346, 0.5927], ["C", 0.6653, 0.6672, 0.5911], ["C", 0.8318, 0.0027, 0.5919], ["C", 0.6644, 0.1674, 0.5903], ["C", 0.8319, 0.4994, 0.5923], ["C", 0.9997, 0.8338, 0.5911], ["C", 0.9977, 0.3332, 0.5931], ["Si", 0.166, 0.6666, 0.5486], ["Si", 0.3329, 0.0001, 0.5498], ["Si", 0.1658, 0.1661, 0.5498], ["Si", 0.3324, 0.4997, 0.5496], ["Si", 0.5005, 0.8339, 0.55], ["Si", 0.4992, 0.3334, 0.5502], ["Si", 0.6664, 0.6668, 0.5496], ["Si", 0.833, 0.0009, 0.5501], ["Si", 0.6664, 0.1666, 0.5495], ["Si", 0.833, 0.4996, 0.5499], ["Si", 0.0002, 0.8337, 0.5495], ["Si", 0.9993, 0.3328, 0.5502], ["C", 0.1667, 0.5, 0.5358], ["C", 0.3333, 0.8333, 0.5358], ["C", 0.1667, 1.0, 0.5358], ["C", 0.3333, 0.3333, 0.5358], ["C", 0.5, 0.6667, 0.5358], ["C", 0.5, 0.1667, 0.5358], ["C", 0.6667, 0.5, 0.5358], ["C", 0.8333, 0.8333, 0.5358], ["C", 0.6667, 1.0, 0.5358], ["C", 0.8333, 0.3333, 0.5358], ["C", 0.0, 0.6667, 0.5358], ["C", 0.0, 0.1667, 0.5358], ["Si", 0.1667, 0.5, 0.494], ["Si", 0.3333, 0.8333, 0.494], ["Si", 0.1667, 1.0, 0.494], ["Si", 0.3333, 0.3333, 0.494], ["Si", 0.5, 0.6667, 0.494], ["Si", 0.5, 0.1667, 0.494], ["Si", 0.6667, 0.5, 0.494], ["Si", 0.8333, 0.8333, 0.494], ["Si", 0.6667, 1.0, 0.494], ["Si", 0.8333, 0.3333, 0.494], ["Si", 0.0, 0.6667, 0.494], ["Si", 0.0, 0.1667, 0.494], ["C", 0.1667, 0.6667, 0.48], ["C", 0.3333, 0.0, 0.48], ["C", 0.1667, 0.1667, 0.48], ["C", 0.3333, 0.5, 0.48], ["C", 0.5, 0.8333, 0.48], ["C", 0.5, 0.3333, 0.48], ["C", 0.6667, 0.6667, 0.48], ["C", 0.8333, 0.0, 0.48], ["C", 0.6667, 0.1667, 0.48], ["C", 0.8333, 0.5, 0.48], ["C", 0.0, 0.8333, 0.48], ["C", 0.0, 0.3333, 0.48], ["Si", 0.1667, 0.6667, 0.4384], ["Si", 0.3333, 0.0, 0.4384], ["Si", 0.1667, 0.1667, 0.4384], ["Si", 0.3333, 0.5, 0.4384], ["Si", 0.5, 0.8333, 0.4384], ["Si", 0.5, 0.3333, 0.4384], ["Si", 0.6667, 0.6667, 0.4384], ["Si", 0.8333, 0.0, 0.4384], ["Si", 0.6667, 0.1667, 0.4384], ["Si", 0.8333, 0.5, 0.4384], ["Si", 0.0, 0.8333, 0.4384], ["Si", 0.0, 0.3333, 0.4384], ["C", 1.0, 0.5, 0.4246], ["C", 0.1667, 0.8333, 0.4246], ["C", 0.0, 0.0, 0.4246], ["C", 0.1667, 0.3333, 0.4246], ["C", 0.3333, 0.6667, 0.4246], ["C", 0.3333, 0.1667, 0.4246], ["C", 0.5, 0.5, 0.4246], ["C", 0.6667, 0.8333, 0.4246], ["C", 0.5, 1.0, 0.4246], ["C", 0.6667, 0.3333, 0.4246], ["C", 0.8333, 0.6667, 0.4246], ["C", 0.8333, 0.1667, 0.4246], ["Si", 1.0, 0.5, 0.3828], ["Si", 0.1667, 0.8333, 0.3828], ["Si", 0.0, 0.0, 0.3828], ["Si", 0.1667, 0.3333, 0.3828], ["Si", 0.3333, 0.6667, 0.3828], ["Si", 0.3333, 0.1667, 0.3828], ["Si", 0.5, 0.5, 0.3828], ["Si", 0.6667, 0.8333, 0.3828], ["Si", 0.5, 1.0, 0.3828], ["Si", 0.6667, 0.3333, 0.3828], ["Si", 0.8333, 0.6667, 0.3828], ["Si", 0.8333, 0.1667, 0.3828], ["C", 0.1667, 0.6667, 0.3688], ["C", 0.3333, 0.0, 0.3688], ["C", 0.1667, 0.1667, 0.3688], ["C", 0.3333, 0.5, 0.3688], ["C", 0.5, 0.8333, 0.3688], ["C", 0.5, 0.3333, 0.3688], ["C", 0.6667, 0.6667, 0.3688], ["C", 0.8333, 0.0, 0.3688], ["C", 0.6667, 0.1667, 0.3688], ["C", 0.8333, 0.5, 0.3688], ["C", 0.0, 0.8333, 0.3688], ["C", 0.0, 0.3333, 0.3688], ["H", 0.1667, 0.6667, 0.3452], ["H", 0.3333, 0.0, 0.3452], ["H", 0.1667, 0.1667, 0.3452], ["H", 0.3333, 0.5, 0.3452], ["H", 0.5, 0.8333, 0.3452], ["H", 0.5, 0.3333, 0.3452], ["H", 0.6667, 0.6667, 0.3452], ["H", 0.8333, 0.0, 0.3452], ["H", 0.6667, 0.1667, 0.3452], ["H", 0.8333, 0.5, 0.3452], ["H", 0.0, 0.8333, 0.3452], ["H", 0.0, 0.3333, 0.3452], ["Si", 0.9974, 0.4947, 0.9987], ["Si", 0.1677, 0.8343, 0.9997], ["Si", 0.0069, 0.001, 0.9976], ["Si", 0.1712, 0.3346, 0.9991], ["Si", 0.3344, 0.6668, 0.002], ["Si", 0.3358, 0.166, 0.0004], ["Si", 0.5012, 0.4995, 0.0004], ["Si", 0.6657, 0.8324, 0.0011], ["Si", 0.5008, 0.9974, 0.0013], ["Si", 0.6682, 0.3354, 0.0005], ["Si", 0.8347, 0.6665, 0.0002], ["Si", 0.8351, 0.1679, 0.9991], ["C", 0.1657, 0.6651, 0.0126], ["C", 0.3356, 0.9989, 0.0141], ["C", 0.169, 0.1671, 0.0134], ["C", 0.3357, 0.5013, 0.0139], ["C", 0.5012, 0.8331, 0.0156], ["C", 0.5005, 0.3328, 0.0141], ["C", 0.6677, 0.6676, 0.0139], ["C", 0.8362, 0.9993, 0.0117], ["C", 0.6665, 0.1662, 0.0133], ["C", 0.8351, 0.5004, 0.0142], ["C", 0.001, 0.8333, 0.0133], ["C", 0.0027, 0.3321, 0.0135], ["Si", 0.1657, 0.666, 0.0551], ["Si", 0.3338, 0.9999, 0.0557], ["Si", 0.1666, 0.1666, 0.0551], ["Si", 0.3336, 0.4999, 0.0557], ["Si", 0.5002, 0.8333, 0.0565], ["Si", 0.4998, 0.3331, 0.0556], ["Si", 0.6668, 0.6669, 0.0556], ["Si", 0.8346, 0.9999, 0.0548], ["Si", 0.6664, 0.1668, 0.0554], ["Si", 0.8339, 0.5001, 0.0555], ["Si", 0.0, 0.8334, 0.0552], ["Si", 0.0005, 0.3329, 0.0551], ["C", 0.1667, 0.5, 0.0694], ["C", 0.3333, 0.8333, 0.0694], ["C", 0.1667, 1.0, 0.0694], ["C", 0.3333, 0.3333, 0.0694], ["C", 0.5, 0.6667, 0.0694], ["C", 0.5, 0.1667, 0.0694], ["C", 0.6667, 0.5, 0.0694], ["C", 0.8333, 0.8333, 0.0694], ["C", 0.6667, 1.0, 0.0694], ["C", 0.8333, 0.3333, 0.0694], ["C", 0.0, 0.6667, 0.0694], ["C", 0.0, 0.1667, 0.0694], ["Si", 0.1667, 0.5, 0.1112], ["Si", 0.3333, 0.8333, 0.1112], ["Si", 0.1667, 1.0, 0.1112], ["Si", 0.3333, 0.3333, 0.1112], ["Si", 0.5, 0.6667, 0.1112], ["Si", 0.5, 0.1667, 0.1112], ["Si", 0.6667, 0.5, 0.1112], ["Si", 0.8333, 0.8333, 0.1112], ["Si", 0.6667, 1.0, 0.1112], ["Si", 0.8333, 0.3333, 0.1112], ["Si", 0.0, 0.6667, 0.1112], ["Si", 0.0, 0.1667, 0.1112], ["C", 0.1667, 0.6667, 0.1251], ["C", 0.3333, 0.0, 0.1251], ["C", 0.1667, 0.1667, 0.1251], ["C", 0.3333, 0.5, 0.1251], ["C", 0.5, 0.8333, 0.1251], ["C", 0.5, 0.3333, 0.1251], ["C", 0.6667, 0.6667, 0.1251], ["C", 0.8333, 0.0, 0.1251], ["C", 0.6667, 0.1667, 0.1251], ["C", 0.8333, 0.5, 0.1251], ["C", 0.0, 0.8333, 0.1251], ["C", 0.0, 0.3333, 0.1251], ["Si", 0.1667, 0.6667, 0.1668], ["Si", 0.3333, 0.0, 0.1668], ["Si", 0.1667, 0.1667, 0.1668], ["Si", 0.3333, 0.5, 0.1668], ["Si", 0.5, 0.8333, 0.1668], ["Si", 0.5, 0.3333, 0.1668], ["Si", 0.6667, 0.6667, 0.1668], ["Si", 0.8333, 0.0, 0.1668], ["Si", 0.6667, 0.1667, 0.1668], ["Si", 0.8333, 0.5, 0.1668], ["Si", 0.0, 0.8333, 0.1668], ["Si", 0.0, 0.3333, 0.1668], ["C", 1.0, 0.5, 0.1806], ["C", 0.1667, 0.8333, 0.1806], ["C", 0.0, 0.0, 0.1806], ["C", 0.1667, 0.3333, 0.1806], ["C", 0.3333, 0.6667, 0.1806], ["C", 0.3333, 0.1667, 0.1806], ["C", 0.5, 0.5, 0.1806], ["C", 0.6667, 0.8333, 0.1806], ["C", 0.5, 1.0, 0.1806], ["C", 0.6667, 0.3333, 0.1806], ["C", 0.8333, 0.6667, 0.1806], ["C", 0.8333, 0.1667, 0.1806], ["Si", 1.0, 0.5, 0.2224], ["Si", 0.1667, 0.8333, 0.2224], ["Si", 0.0, 0.0, 0.2224], ["Si", 0.1667, 0.3333, 0.2224], ["Si", 0.3333, 0.6667, 0.2224], ["Si", 0.3333, 0.1667, 0.2224], ["Si", 0.5, 0.5, 0.2224], ["Si", 0.6667, 0.8333, 0.2224], ["Si", 0.5, 1.0, 0.2224], ["Si", 0.6667, 0.3333, 0.2224], ["Si", 0.8333, 0.6667, 0.2224], ["Si", 0.8333, 0.1667, 0.2224], ["C", 0.1667, 0.6667, 0.2363], ["C", 0.3333, 0.0, 0.2363], ["C", 0.1667, 0.1667, 0.2363], ["C", 0.3333, 0.5, 0.2363], ["C", 0.5, 0.8333, 0.2363], ["C", 0.5, 0.3333, 0.2363], ["C", 0.6667, 0.6667, 0.2363], ["C", 0.8333, 0.0, 0.2363], ["C", 0.6667, 0.1667, 0.2363], ["C", 0.8333, 0.5, 0.2363], ["C", 0.0, 0.8333, 0.2363], ["C", 0.0, 0.3333, 0.2363], ["H", 0.1667, 0.6667, 0.26], ["H", 0.3333, 0.0, 0.26], ["H", 0.1667, 0.1667, 0.26], ["H", 0.3333, 0.5, 0.26], ["H", 0.5, 0.8333, 0.26], ["H", 0.5, 0.3333, 0.26], ["H", 0.6667, 0.6667, 0.26], ["H", 0.8333, 0.0, 0.26], ["H", 0.6667, 0.1667, 0.26], ["H", 0.8333, 0.5, 0.26], ["H", 0.0, 0.8333, 0.26], ["H", 0.0, 0.3333, 0.26], ["O", 0.3418, 0.8993, 0.8577], ["O", 0.123, 0.153, 0.6986], ["O", 0.6321, 0.8265, 0.9637], ["O", 0.9321, 0.7046, 0.8257], ["O", 0.3335, 0.3906, 0.7796], ["O", 0.8806, 0.475, 0.852], ["O", 0.3583, 0.6909, 0.965], ["Ti", 0.2328, 0.2413, 0.8662], ["P", 0.2593, 0.9593, 0.8744], ["O", 0.4879, 0.5273, 0.6405], ["Ti", 0.7474, 0.3826, 0.8875], ["O", 0.6662, 0.2927, 0.6975], ["Ti", 0.239, 0.6911, 0.7288], ["O", 0.0359, 0.0045, 0.9618], ["O", 0.9998, 0.83, 0.7673], ["O", 0.5993, 0.286, 0.8574], ["O", 0.5314, 0.3228, 0.7406], ["O", 0.0102, 0.2967, 0.7409], ["O", 0.7406, 0.7418, 0.7623], ["O", 0.8387, 0.6821, 0.6405], ["O", 0.77, 0.3306, 0.7478], ["P", 0.4745, 0.5389, 0.6751], ["O", 0.8708, 0.8971, 0.8071], ["Ti", 0.9611, 0.4155, 0.765], ["O", 0.3358, 0.1516, 0.9642], ["O", 0.1716, 0.6154, 0.8425], ["O", 0.1747, 0.6715, 0.6866], ["O", 0.2272, 0.2146, 0.9092], ["Ti", 0.8323, 0.8236, 0.6609], ["O", 0.2824, 0.5493, 0.7486], ["Ti", 0.2076, 0.9216, 0.7717], ["O", 0.2062, 0.835, 0.7359], ["O", 0.7549, 0.5354, 0.7239], ["O", 0.8265, 0.1741, 0.9639], ["O", 0.4307, 0.0379, 0.7675], ["O", 0.032, 0.5326, 0.6415], ["O", 0.1709, 0.9862, 0.8106], ["Ti", 0.6682, 0.5039, 0.9456], ["O", 0.6859, 0.8351, 0.6418], ["P", 0.6662, 0.9761, 0.7166], ["P", 0.5411, 0.3512, 0.8352], ["O", 0.3073, 0.1518, 0.6418], ["O", 0.0153, 0.2855, 0.9196], ["O", 0.7155, 0.2415, 0.9122], ["O", 0.0714, 0.1064, 0.8505], ["O", 0.9833, 0.4771, 0.9633], ["O", 0.6718, 0.353, 0.9643], ["O", 0.6415, 0.8235, 0.7171], ["O", 0.9408, 0.4718, 0.9026], ["O", 0.1741, 0.3877, 0.8747], ["O", 0.5078, 0.0241, 0.6412], ["Ti", 0.0264, 0.9221, 0.8335], ["O", 0.3615, 0.6171, 0.8028], ["O", 0.5736, 0.0039, 0.6954], ["O", 0.1122, 0.4204, 0.7905], ["Ti", 0.195, 0.009, 0.9424], ["O", 0.6826, 0.5001, 0.8257], ["P", 0.2726, 0.498, 0.7805], ["Ti", 0.0904, 0.506, 0.8733], ["O", 0.486, 0.8161, 0.9187], ["O", 0.5267, 0.9104, 0.7993], ["O", 0.2718, 0.9624, 0.9088], ["O", 0.4531, 0.7166, 0.8668], ["O", 0.4072, 0.377, 0.6846], ["O", 0.6534, 0.0252, 0.7497], ["O", 0.3901, 0.6029, 0.6862], ["Ti", 0.3965, 0.2608, 0.7708], ["O", 0.238, 0.1101, 0.7588], ["O", 0.177, 0.8558, 0.9639], ["O", 0.5141, 0.4994, 0.9643], ["O", 0.1717, 0.3222, 0.6419], ["O", 0.8783, 0.4778, 0.7971], ["Ti", 0.2374, 0.2355, 0.6676], ["O", 0.804, 0.1693, 0.6428], ["O", 0.2413, 0.7964, 0.7968], ["O", 0.3159, 0.1176, 0.8653], ["P", 0.8827, 0.8676, 0.7748], ["O", 0.1643, 0.8045, 0.6409], ["Ti", 0.6522, 0.1661, 0.664], ["O", 0.8198, 0.657, 0.964], ["P", 0.8528, 0.5437, 0.8243], ["O", 0.0522, 0.5694, 0.7443], ["O", 0.3035, 0.673, 0.6396], ["P", 0.6824, 0.3691, 0.7269], ["O", 0.6582, 0.3154, 0.6412], ["P", 0.3887, 0.671, 0.8964], ["Ti", 0.996, 0.1397, 0.7277], ["O", 0.9841, 0.9812, 0.6417], ["O", 0.4253, 0.3812, 0.8472], ["P", 0.5021, 0.9435, 0.7681], ["O", 0.0947, 0.8707, 0.8685], ["O", 0.3921, 0.5469, 0.913], ["O", 0.9186, 0.0075, 0.7578], ["O", 0.8242, 0.0792, 0.7068], ["P", 0.1696, 0.6706, 0.654], ["Ti", 0.2079, 0.3616, 0.9229], ["Ti", 0.3387, 0.7654, 0.8245], ["O", 0.4213, 0.8122, 0.7478], ["P", 0.4939, 0.8256, 0.9523], ["O", 0.2315, 0.6411, 0.9003], ["Ti", 0.7358, 0.7038, 0.721], ["Ti", 0.8852, 0.3225, 0.9357], ["O", 0.1978, 0.3496, 0.9638], ["O", 0.8878, 0.8303, 0.7006], ["O", 0.6363, 0.6212, 0.6843], ["O", 0.4976, 0.9646, 0.9638], ["O", 0.6793, 0.4883, 0.9065], ["O", 0.4862, 0.2612, 0.8068]]}, "definitions": "The barrier for holes is the channel's valence edge less the insulator's, and that for electrons is the insulator's conduction edge less the channel's. By our own rule, the glass's valence edge passes over one filled level for every 20 anions, which in oxides usually puts it 0.2 to 0.7 eV under the highest, and with nitrogen can put it further. Its conduction edge passes over up to as many empty levels that are spread over fewer than ten atoms.", "run_times": ["r²SCAN and HSE06 on the channel's crystal (8 atoms): 8 s on 16 vCPUs (Intel Xeon).", "melt, quench and vibrations of the glass with PET-MAD, 6 runs (112 atoms): 2,794 to 4,199 s each on 4 vCPUs (AMD EPYC).", "r²SCAN relaxation of the glass in the DFT code, 6 runs (112 atoms): 216 to 617 s each on 16 vCPUs (AMD EPYC, Intel Xeon).", "levels of the glass in the DFT code, once with HSE06 and twice with dielectric-dependent PBE0, 6 runs (112 atoms): 343 to 1,052 s each on 16 vCPUs (AMD EPYC, Intel Xeon).", "melt and quench of the insulator on the channel with PET-MAD, 10 runs (276 atoms): 837 to 1,934 s each on 16 vCPUs (AMD EPYC, Intel Xeon).", "r²SCAN relaxation of the stack in the DFT code, 10 runs (372 atoms): 273 to 814 s each on 16 vCPUs (Intel Xeon)."]}